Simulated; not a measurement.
{"formula": "BaYbSi4N7", "space_group": "P6_3mc", "property": "electronic permittivity and Born charges", "method": {"name": "HSE06 perturbation theory, with the ions held, on the structure from r²SCAN, in its magnetic order and averaged over that order's domains", "program": "dft", "known_error": "In our tests of HSE06 on 15 magnetic insulators, beside four in which it gave no value or didn't finish, the electronic permittivity was typically 6% from the measured one, and no crystal's mean error was much over 10%, except in two compounds of Eu, whose values were 20 and 51% too high."}, "notes": ["The indices and the reflectance, at normal incidence, hold well below the gap and above the vibrations, and the polarisability is by Clausius and Mossotti's relation. A single permittivity is a mean over directions, and the single index and the reflectance follow from the mean electronic permittivity. The principal indices are listed lowest first, and the birefringence is their spread.", "Tensors have x along a and y in the plane of a and b, and a Born tensor is that of the atom at its site's listed position, with a row for each direction of the field. An element's sites are numbered in the structure's order.", "The structure's stability wasn't tested in HSE06.", "The values leave out spin–orbit coupling.", "The remaining notes are on the crystal's structure and ground state.", "r²SCAN binds trivalent Yb too weakly, by about 0.6 eV for each Yb atom beyond its usual error, and divalent YbCl₂ by 0.4, in our tests against measurement. It also puts Yb's filled 4f levels too high, which narrows the gap of a compound of divalent Yb or closes it.", "Beside the open 4f shell of trivalent Ce, Eu or Yb, the gap in r²SCAN usually opens at the 4f levels, and was 4 to 8 times too narrow in our tests on five oxides.", "r²SCAN can choose the wrong magnetic order, or give one to a crystal that really has none."], "caution": "Some of these results are doubtful; see the notes after them.", "values": {"electronic_permittivity": 4.73, "refractive_index": 2.18, "principal_refractive_indices": [2.175, 2.175, 2.176], "birefringence": 0.001, "reflectance_below_the_gap": 0.137, "electronic_polarisability_Å3_per_formula_unit": 20.4, "electronic_permittivity_tensor": [[4.73, 0, 0], [0, 4.73, 0], [0, 0, 4.74]], "born_charges_e": [{"site": "Ba", "mean": 2.69, "tensor": [[2.7, 0, 0], [0, 2.7, 0], [0, 0, 2.68]]}, {"site": "Yb", "mean": 3.91, "tensor": [[3.84, 0, 0], [0, 3.84, 0], [0, 0, 4.04]]}, {"site": "Si1", "mean": 3.29, "tensor": [[3.2, 0, 0], [0, 3.2, 0], [0, 0, 3.48]]}, {"site": "Si2", "mean": 3.19, "tensor": [[3.33, -0.12, 0.25], [-0.12, 3.2, -0.14], [0.26, -0.15, 3.04]]}, {"site": "N1", "mean": -2.64, "tensor": [[-2.51, 0, 0], [0, -2.51, 0], [0, 0, -2.89]]}, {"site": "N2", "mean": -2.82, "tensor": [[-2.92, 0.41, -0.17], [0.41, -2.45, 0.1], [-0.03, 0.02, -3.08]]}, {"site": "N3", "mean": -2.79, "tensor": [[-2.91, -0.14, -0.33], [-0.14, -3.06, 0.19], [-0.31, 0.18, -2.39]]}]}, "structure": {"cell": {"a": 6.024, "c": 9.819}, "sites": [["Ba", "2b", "1/3", "2/3", 0], ["Yb", "2b", "1/3", "2/3", 0.3736], ["Si", "2a", 0, 0, 0.4508], ["Si", "6c", 0.1741, 0.8259, 0.6837], ["N", "2a", 0, 0, 0.2596], ["N", "6c", 0.1536, 0.8464, 0.5104], ["N", "6c", 0.4885, 0.5115, 0.7372]], "relaxed_in": "r²SCAN", "starting_structure": "a calculated one from the Materials Project"}, "ground_state": {"method": "r²SCAN", "program": "dft", "energy_above_hull_meV_per_atom": 0, "magnetic_order": "ferromagnetic", "kind_of_order_is_decided_in_this_method": false}, "notes_on_the_results": {"notes": ["For one entry of the Born tensor of the site Yb, r²SCAN gives 6.68 e and HSE06 gives 3.84 e. So large a difference is rare in our runs, and either calculation's Born charges may be far off, as may any figure that rests on them.", "Where the gap without exact exchange is narrow or closed, as it is here, HSE06's electronic permittivity can be far off."]}, "run_times": {"this_property": ["HSE06 single point (26 atoms, 32 k-points, spin-polarised): 22 min on 16 vCPUs (Intel Xeon).", "HSE06 DFPT permittivity and Born charges with their ground state (26 atoms, 32 k-points, spin-polarised): 46 min on 32 vCPUs (Intel Xeon).", "Together these used 31 vCPU-hours."]}}